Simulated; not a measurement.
{"formula": "KIn4Br5", "space_group": "I4/m", "property": "effective masses", "method": {"name": "r²SCAN+rVV10 without spin–orbit coupling or phonons, as the bare bands' conductivity masses, averaged over each edge's carriers at 300 K", "program": "The DFT code and BoltzTraP2 26.3.1", "known_error": "In our tests against HSE06 with spin–orbit coupling, r²SCAN's mean masses were 8% off for the electrons of 12 semiconductors and 13% off for the holes of nine, which were mostly too light."}, "notes": ["A carrier's mass is the harmonic mean over directions.", "The distance to the next band is the least at one k-point, among the states within 0.1 eV of the edge.", "Spin–orbit coupling on its heavy atoms can change the masses markedly.", "Coordinates of k are in the reciprocal axes of the conventional cell.", "The remaining notes are on the crystal's structure and ground state.", "The gap of a halide in r²SCAN+rVV10 is typically 25 to 35% too narrow, by our tests."], "values": {"electron_mass_mₑ": 0.39, "electron_masses_by_direction_mₑ": {"in the ab plane": 0.43, "along c": 0.33}, "electron_density_of_states_mass_mₑ": 0.97, "effective_density_of_conduction_states_at_300_K_per_cm3": 2.4e+19, "conduction_bottom_at": "zone-boundary point k = (0.5, 0, 0.5)", "distance_to_the_next_conduction_band_eV": 0.55, "hole_mass_mₑ": 0.55, "hole_masses_by_direction_mₑ": {"in the ab plane": 0.94, "along c": 0.3}, "hole_density_of_states_mass_mₑ": 1.6, "effective_density_of_valence_states_at_300_K_per_cm3": 4.9e+19, "valence_top_at": "zone-boundary point k = (0.5, 0, 0.5)", "distance_to_the_next_valence_band_eV": 0.34}, "structure": {"cell": {"a": 10.375, "c": 6.529}, "sites": [["K", "2a", 0, 0, 0], ["In", "8h", 0.1984, 0.3992, 0], ["Br", "2b", 0, 0, 0.5], ["Br", "8h", 0.1062, 0.7095, 0]], "relaxed_in": "r²SCAN+rVV10", "starting_structure": "a calculated one from the Alexandria database"}, "ground_state": {"method": "r²SCAN+rVV10", "program": "dft", "energy_above_hull_meV_per_atom": 61, "magnetic_order": "none"}, "run_times": {"this_property": ["r²SCAN+rVV10 single point with band energies (10 atoms, 32 k-points, bands at 28 k-points): 11 s on 4 vCPUs (Intel Xeon).", "r²SCAN+rVV10 single point with band energies, 5 runs (10 atoms, 32 k-points): from 6 s (bands at 259 k-points) to 17 s (bands at 264 k-points) on 16 vCPUs, summing to 53 s.", "BoltzTraP2, band interpolation and Boltzmann transport (10 atoms, 5 bands, 646 irreducible k-points): 12 s on 4 vCPUs (Intel Xeon).", "Together these used 16 vCPU-minutes."]}}